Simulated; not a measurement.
{"formula": "BaAg2RuBr8", "space_group": "P-1", "property": "one free layer's structure and bands, and the energy to peel it off the crystal", "method": {"name": "r²SCAN+rVV10, with HSE06 for the gap that is marked so", "program": "dft", "known_error": "Layers with moments or a Hubbard U are all but untested against measurement, and in our tests of r²SCAN+rVV10 on others its exfoliation energies lay within the wide scatter of measurements for three crystals and 35% under the one measurement for a fourth, the gaps of 11 monolayers were on average a fifth narrower than tunnelling spectra give on a substrate (which itself narrows them), and the ionisation energies of three dichalcogenides were within 0.15 eV of the usual values on a substrate, so that with the narrow gaps their affinities came out 0.4 to 0.6 eV too large, while wide-gap BN's ionisation energy was 1.5 eV too small. Those tests were all without HSE06."}, "notes": ["The gap is called direct or indirect in the zone of the layer's magnetic cell.", "X lies along the layer's a, and Y along its b.", "The layer's values leave out spin–orbit coupling.", "The free layer keeps the order of spins that it has within the crystal, and no other was tried.", "The shortest contact between the crystal's layers is Br–Br.", "The layer was relaxed with about 14 Å of vacuum between its images, keeping its symmetry, and wasn't tested for distortions or unstable vibrations. Its cell is converged to about 0.3% by its stress, with any steps made between relaxations in fixed cells.", "The space group and the ground state are the bulk crystal's, as are the sizes of the errors in the later notes, though their warnings about the method hold for the layer too.", "The remaining notes are on the crystal's structure and ground state.", "Without a U, the gap in r²SCAN+rVV10 of a compound with moments on an open d shell can be several times too narrow.", "r²SCAN+rVV10 can choose the wrong magnetic order, or give one to a crystal that really has none."], "caution": "Some of these results are doubtful; see the notes after them.", "structure": {"free_layer": {"layer_group_in_its_standard_setting": "p2/m11", "cell": {"a": 8.655, "b": 13.338, "gamma": 90.0}, "columns": ["element", "x", "y", "height_Å", "moment_within_its_sphere_μB"], "atoms": [["Ag", 0.2321, 0.25, 0.0, 0.0], ["Ag", 0.2321, 0.75, 0.0, 0.0], ["Ag", 0.7679, 0.25, 0.0, 0.0], ["Ag", 0.7679, 0.75, 0.0, 0.0], ["Ba", 0.0, 0.0, 0.0, 0.0], ["Ba", 0.0, 0.5, 0.0, 0.0], ["Ru", 0.5, 0.0, 0.0, 1.18], ["Ru", 0.5, 0.5, 0.0, -1.18], ["Br", 0.0, 0.3016, -1.76, -0.03], ["Br", 0.0, 0.8016, -1.76, 0.03], ["Br", 0.3024, 0.0747, -1.57, 0.0], ["Br", 0.3024, 0.5747, -1.57, 0.0], ["Br", 0.6976, 0.0747, -1.57, 0.0], ["Br", 0.6976, 0.5747, -1.57, 0.0], ["Br", 0.5, 0.3456, -1.319, -0.07], ["Br", 0.5, 0.8456, -1.319, 0.07], ["Br", 0.5, 0.1544, 1.319, 0.07], ["Br", 0.5, 0.6544, 1.319, -0.07], ["Br", 0.3024, 0.4253, 1.57, 0.0], ["Br", 0.3024, 0.9253, 1.57, 0.0], ["Br", 0.6976, 0.4253, 1.57, 0.0], ["Br", 0.6976, 0.9253, 1.57, 0.0], ["Br", 0.0, 0.1984, 1.76, 0.03], ["Br", 0.0, 0.6984, 1.76, -0.03]], "relaxed_in": "r²SCAN+rVV10"}, "bulk_crystal": {"cell": {"a": 6.189, "b": 6.655, "c": 8.868, "alpha": 90.14, "beta": 90.72, "gamma": 110.45}, "sites": [["Ag", "2i", 0.0106, 0.5099, 0.234], ["Ba", "1a", 0, 0, 0], ["Ru", "1b", 0, 0, 0.5], ["Br", "2i", 0.2264, 0.7637, 0.4972], ["Br", "2i", 0.2588, 0.2351, 0.306], ["Br", "2i", 0.2637, 0.2313, 0.6994], ["Br", "2i", 0.3031, 0.6928, 0.9937]], "relaxed_in": "r²SCAN+rVV10", "starting_structure": "a calculated one from the Alexandria database"}}, "values": {"exfoliation_energy_meV_per_Å2": 16.8, "exfoliation_energy_meV_per_atom": 83, "layer_band_gap_eV": 0.35, "layer_gap_is_direct": null, "layer_least_direct_gap_eV": 0.36, "layer_least_direct_gap_at": "X", "layer_band_gap_hse06_eV": 1.07, "layer_ionisation_energy_eV": 6.64, "layer_electron_affinity_eV": 6.29, "layer_magnetic_order": "antiferromagnetic", "layer_thickness_between_outermost_nuclei_Å": 3.52, "layer_strain_when_freed_percent": {"least": -2.4, "greatest": 0.2}, "layer_spacing_in_the_crystal_Å": 5.8, "shortest_contact_between_layers_Å": 3.61}, "ground_state": {"method": "r²SCAN+rVV10", "program": "dft", "energy_above_hull_meV_per_atom": 43, "magnetic_order": "antiferromagnetic"}, "notes_on_the_results": {"notes": ["The layer's gap comes out indirect, with its valence top at X and its conduction bottom at S, but by under 0.1 eV, too little for the method to settle.", "In HSE06, by the DFT code, at the same positions and without spin–orbit coupling, the layer's gap is 1.07 eV. The crystal's gap in HSE06 is 1.01 eV.", "The cell given is the layer's magnetic one, with 2 times the area of its chemical cell.", "Another pattern of opposed spins may be lower in the crystal.", "The remaining notes are on the crystal's structure and ground state.", "The ground state leaves out spin–orbit coupling, which is strong on Ru, and can change or remove the moments, and with them the order and any gap."]}, "run_times": {"this_property": ["r²SCAN+rVV10 single point, 15 runs (24 atoms, spin-polarised): from 28 s (12 k-points, cell with vacuum) to 3.3 min (84 k-points) on 16 vCPUs, summing to 25 min.", "r²SCAN+rVV10 relaxation in a fixed cell, 7 runs (24 atoms, 12 k-points, spin-polarised, cell with vacuum): from 28 s (5 steps) to 2.8 min (7 steps) on 16 vCPUs, summing to 10 min.", "r²SCAN+rVV10 single point with band energies, 2 runs (24 atoms, 12 k-points, spin-polarised, cell with vacuum): 4.3 min (bands at 55 k-points) and 5.7 min (bands at 46 k-points) on 16 vCPUs (Intel Xeon).", "HSE06 single point with band energies, 2 runs (24 atoms, spin-polarised): 2.0 min (12 k-points, bands at 6 k-points) and 2.8 min (4 k-points, bands at 4 k-points, cell with vacuum) on 32 vCPUs (Intel Xeon).", "Together these used 15 vCPU-hours."]}}